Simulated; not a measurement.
{"formula": "LiZnPO4·H2O", "space_group": "Pna2_1", "property": "piezoelectric response", "method": {"name": "r²SCAN, from the Berry phases and stresses of strained cells, the Born charges and the vibrations at Γ, at 0 K", "program": "dft", "known_error": "In our tests of r²SCAN on three crystals like wurtzite, d₃₃ was 2 to 20% from the measured one, and a soft crystal's coefficients, or those whose electrons' and atoms' parts largely cancel, can be much further off."}, "notes": ["The H nuclei's zero-point motion is left out, and can change the response greatly where a hydrogen bond is short or a group of atoms turns easily.", "The coefficients are the independent ones of one domain, in Voigt's notation, with x along a and y in the plane of a and b. e is for a held strain, and d for a free crystal. Both change sign in the inverted crystal.", "The remaining notes are on the crystal's structure and ground state.", "The gap in r²SCAN is typically 20 to 30% too narrow, by our tests."], "structure": {"cell": {"a": 10.789, "b": 7.946, "c": 4.978}, "sites": [["Li", "4a", 0.1906, 0.1881, 0], ["Zn", "4a", 0.1237, 0.3786, 0.4998], ["H", "4a", -0.0168, 1.0039, 0.6118], ["H", "4a", 0.025, 0.8228, 0.5804], ["P", "4a", 0.1636, 0.5942, 0.9964], ["O", "4a", 0.0221, 0.0904, 0.9874], ["O", "4a", 0.0436, 0.6866, 0.9199], ["O", "4a", 0.1613, 0.4142, 0.8773], ["O", "4a", 0.1788, 0.5794, 0.3039], ["O", "4a", 0.2263, 0.1917, 0.3777]], "relaxed_in": "r²SCAN", "starting_structure": "a calculated one from the Materials Project"}, "values": {"largest_longitudinal_e_C_per_m2": 0.4, "largest_longitudinal_d_pC_per_N": 6.6, "largest_shear_d_pC_per_N": 7.7, "size_of_hydrostatic_d_pC_per_N": null, "largest_longitudinal_g_mV_m_per_N": 122, "largest_thickness_coupling_k2_percent": null, "largest_shear_thickness_coupling_k2_percent": 2.8, "largest_clamped_film_e31f_C_per_m2": 0.25, "largest_harvesting_figure_GPa": 1.4, "e_C_per_m2": {"e15": -0.08, "e24": -0.11, "e31": -0.09, "e32": 0.04, "e33": 0.4}, "d_pC_per_N": {"d15": -4.5, "d24": -3.7, "d31": -2.1, "d32": 0.0, "d33": 6.6}, "elastic_constants_GPa": {"C11": 83.4, "C12": 44.1, "C13": 12.6, "C22": 64.3, "C23": 20.5, "C33": 64.2, "C44": 30.0, "C55": 18.0, "C66": 22.0}}, "ground_state": {"method": "r²SCAN", "program": "dft", "energy_above_hull_meV_per_atom": 11, "magnetic_order": "none"}, "notes_on_the_results": {"notes": ["The longitudinal e is largest in size along c, at +0.40 C/m². Of that, −0.40 comes from the electrons with the atoms held, and +0.80 from the atoms' shifts.", "The coupling k² of a plate's longitudinal thickness vibration is too unsure to count as a result, since a strain or a vibration is so soft that a small error in its stiffness would change it by more than a quarter. A shear thickness vibration's k² is up to 2.8%, with the normal along (x, y, z) = (0.58, 0.00, 0.81). Its motion is along (x, y, z) = (0.81, 0.00, −0.59), with an e of 0.21 C/m² in size and a stiffness at zero field of 29.3 GPa. The static permittivity along that normal is 5.6.", "In a film that its substrate holds in the plane, the transverse coefficient e₃₁,f, which is the charge on its faces for a stretch in the plane, is up to 0.25 C/m² in size, with the film's normal along (x, y, z) = (0.00, 0.82, 0.57). With that normal, e₃₁,f is +0.25 C/m² for a stretch along (x, y, z) = (0.00, −0.57, 0.82), against −0.01 for one across that. Of the +0.25, −0.29 comes from the electrons with the atoms held, and +0.54 from the atoms' shifts. The harvesting figure e₃₁,f²/ε is up to 1.4 GPa, with the normal along (x, y, z) = (0.00, 0.83, 0.56), where the film's relative permittivity is 5.3.", "In size, the largest longitudinal d is 6.6 pC/N, along c. The largest voltage coefficient g of a plate with electrodes on its faces, which is d over the free crystal's permittivity, both along its normal, is 122 mV m/N, along c. The largest shear coefficient of any cut is 7.7 pC/N in size, with the field along (x, y, z) = (0.53, 0.00, 0.85), and the shear in a plane that contains the field. The hydrostatic coefficient is too unsure to count as a result, since a small error in the forces would change it by more than a quarter. For a field along the polar axis, in whichever sense gives the larger result, the least of the three principal strain coefficients is −2.1 pC/N.", "Those oversensitive figures came out as follows: the longitudinal k² 4.6% and the hydrostatic coefficient 4.5 pC/N.", "The remaining notes are on the crystal's structure and ground state.", "Another structure of this formula, a measured one (COD 7028168) in space group Pca2_1, lies 5 meV per atom below the crystal."]}, "run_times": {"this_property": ["r²SCAN DFPT Γ-point phonons, permittivity and Born charges with their ground state (40 atoms, 45 k-points, further k-points of its own for the field's response): 7.8 min on 16 vCPUs (Intel Xeon).", "r²SCAN single point with Berry-phase polarisation, 7 runs (40 atoms, 60 k-points): 11 to 35 s each on 16 vCPUs, summing to 1.9 min.", "Together these used 2.6 vCPU-hours."]}}